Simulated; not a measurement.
{"formula": "Sc5Pt4Au", "space_group": "P4/mmm", "property": "Bader charges", "method": {"name": "r²SCAN, with Bader's analysis of the density", "program": "our DFT code", "known_error": "In our tests on over 100 crystals, our DFT code's and VASP's mean charges of an element differed by 0.01 e in the median, and by about 0.3 e at most, in perchlorates, where our DFT code's match a calculation with all the electrons."}, "notes": ["A Bader charge is not an oxidation state: in a salt it's usually smaller, and in an alloy it also counts how the atoms share the space.", "Our own script averages the atoms' charges, and gives any maximum of the density on a bond between two like atoms of a non-metal or metalloid to those atoms.", "Electrons between the atoms, as in an electride, count as an atom's unless the density has a maximum there.", "The values leave out spin–orbit coupling."], "structure": {"cell": {"a": 3.309, "c": 16.473}, "sites": [["Sc", "1a", 0, 0, 0], ["Sc", "2g", 0, 0, 0.196], ["Sc", "2g", 0, 0, 0.3928], ["Pt", "2h", 0.5, 0.5, 0.0979], ["Pt", "2h", 0.5, 0.5, 0.2948], ["Au", "1d", 0.5, 0.5, 0.5]], "relaxed_in": "r²SCAN", "starting_structure": "a calculated one from the Alexandria database"}, "values": {"mean_charges_e": {"Sc": 1.68, "Pt": -1.72, "Au": -1.51}, "mean_basin_volumes_Å3": {"Sc": 10.2, "Pt": 25.6, "Au": 26.7}}, "ground_state": {"method": "r²SCAN", "program": "our DFT code", "energy_above_hull_meV_per_atom": 12, "magnetic_order": "none"}, "run_times": {"this_property": ["Our DFT code, r²SCAN single point with Bader charges (10 atoms, 484 k-points): 21 s on 4 vCPUs (AMD EPYC)."]}}